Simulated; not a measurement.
{"formula": "K2LiAlP2", "space_group": "Ibam", "property": "point defect", "of": {"defect": "Al vacancy"}, "method": {"name": "HSE06 supercell at one k-point, with the atoms held where r²SCAN left them after a search in PBEsol, and corrected for its size", "program": "VASP 6.6.1, with our DFT code for the band gap and the permittivities, and pydefect 0.10.1 for the correction", "known_error": "This sort of defect wasn't checked systematically, but donors' levels deeper than 0.1 eV were 0.3 eV from measured ones on average, and anion vacancies' 0.5 eV; it binds localised holes less deeply than our study in r²SCAN, by up to 2 eV in the widest gaps."}, "notes": ["Charges from +3 to −3 were calculated, in a supercell of 60 atoms whose images lie 12.1 Å apart. There, at one mean-value k-point, away from Γ, VASP relaxed 42 defect structures with PBEsol, and then, with r²SCAN, the best at each charge that the defect held. A relaxation stops, often at its first step in the second functional, once it is predicted to gain under 4 meV more in the first or 8 meV in the second, and that gain is counted. One that runs out of steps may have up to 50 meV left. The size correction (after Kumagai and Oba) uses a static permittivity of 8.3 to 11.1 by axis.", "At a charge of −1 or above, the vacancy's holes can bond the anions around it in many ways. So further starting structures brought those anions together, or moved one towards the empty site. The most promising new structures, if any, were also relaxed in r²SCAN, and count where it finds them clearly lower. A still lower one isn't ruled out.", "The remaining notes are on the crystal's structure and ground state.", "The gap in r²SCAN is typically 20 to 30% too narrow, by our tests."], "caution": "Some of these results are doubtful; see the notes after them.", "structure": {"cell": {"a": 6.145, "b": 14.741, "c": 6.092}, "sites": [["K", "8j", 0.2265, 0.1741, 0], ["Li", "4a", 0, 0, 0.25], ["Al", "4b", 0.5, 0, 0.25], ["P", "8j", 0.2207, 0.4114, 0]], "relaxed_in": "r²SCAN", "starting_structure": "a calculated one from the Materials Project"}, "values": {"host_band_gap_eV": 2.64, "stable_charges": [3, 2, 1, -1, -2, -3], "further_charges_may_be_stable": true, "transition_levels": [{"charges": "+3/+2", "above_valence_band_eV": 0.4, "below_conduction_band_eV": 2.25}, {"charges": "+2/+1", "above_valence_band_eV": 0.88, "below_conduction_band_eV": 1.77}, {"charges": "+1/-1", "above_valence_band_eV": 0.95, "below_conduction_band_eV": 1.69}, {"charges": "-1/-2", "above_valence_band_eV": 1.09, "below_conduction_band_eV": 1.56}, {"charges": "-2/-3", "above_valence_band_eV": 1.4, "below_conduction_band_eV": 1.24}]}, "ground_state": {"method": "r²SCAN", "program": "our DFT code", "energy_above_hull_meV_per_atom": 0, "magnetic_order": "none"}, "notes_on_the_results": {"notes": ["VASP then ran HSE06 on eight of the defect's structures and on the perfect cell, with the atoms held. Those are the states that were stable in r²SCAN or might become so, and the hybrid hasn't tested any other charge. The valence-band top is the perfect cell's highest level, moved by r²SCAN's step from its k-point to the true top, and the gap of 2.6 eV is HSE06's by our DFT code.", "As the Fermi level rises through the gap, the defect's charge goes from +3 to +2, then +1, then −1, then −2, then −3. (+3/+2) lies 0.40 eV above the valence-band top and 2.25 eV below the conduction-band bottom. (+2/+1) lies 0.88 eV above the valence-band top and 1.77 eV below the conduction-band bottom. (+1/−1) lies 0.95 eV above the valence-band top and 1.69 eV below the conduction-band bottom. It takes more than one electron at once (negative U), and there the charge 0 lies 0.23 eV higher. (−1/−2) lies 1.09 eV above the valence-band top and 1.56 eV below the conduction-band bottom. (−2/−3) lies 1.40 eV above the valence-band top and 1.24 eV below the conduction-band bottom.", "Counting from the valence-band top, the study from r²SCAN's energies, in the same gap, has (+3/+2) at 0.36 eV; (+2/−2) unsettled at 0.87 eV; (−2/−3) at 1.70 eV. That study's energy at a charge of −2 isn't plain r²SCAN's, whose self-interaction tends to spread a carrier. The trapped hole's energy is taken from its orbital, as calculated in the same structure without that carrier. Not all of that study's levels are settled.", "At a charge of −3, its 4 nearest P (at first 2.42 Å away) move about 0.3 Å outwards. At a charge of −2, with one unpaired electron and 78% of the atoms' spin on four P, its 4 nearest P (at first 2.42 Å away) move about 0.2 Å outwards. At a charge of −1, its 4 nearest P (at first 2.42 Å away) move by up to 0.5 Å outwards and 0.6 Å inwards, and two P have formed a bond of 2.39 Å. At a charge of +1, one P atom nearby moves 1.9 Å, into the empty site, and then has 2 P at 2.28 Å and 1 Al at 2.57 Å. At a charge of +2, with one unpaired electron and 44% of the atoms' spin on one Al, two P and one K, one P atom nearby moves 2.4 Å, into the empty site, and then has 3 P at 2.27 Å.", "With self-interaction taken out, the study in r²SCAN traps a hole 1.70 eV from the valence-band top, at a charge of −2. Methods can differ by half an eV or more on such a carrier, even on one structure.", "These further numbers aren't settled. Another state at a charge of −2 isn't counted, since a carrier has a wide orbital, which in so small a cell gains too much by exchange with itself. If it is counted, then by HSE06's own states, at +3, +2, +1, 0, −1, −2 and −3, (−1/−2) lies 1.06 eV above the valence-band top, and (−2/−3) lies 1.21 eV below the conduction-band bottom. The energy of so spread a hole depends on the cell. At its one k-point, the perfect crystal's highest filled level lies 0.00 eV below the valence-band top, and the hole gains up to 0.09 eV by exchange with itself.", "At a charge of +1 and +2 it has in effect become P on Al's site beside a vacancy of P. No barrier to that change was calculated, so a plain vacancy may persist, with other levels. Only the nearest neighbours are listed, so longer bonds may be left out.", "The study in r²SCAN has these doubts, which the hybrid hasn't tested. With the Fermi level at the conduction-band bottom, Li on Al's site and a distant vacancy of Li together cost 1.5 eV less, so there this vacancy may turn into such a pair.", "HSE06 often makes so wide a gap too narrow, by a few tenths of an eV or, in the widest, by over 2 eV, so levels may lie further from one edge or both than is given, and one just inside the true gap may be missed."]}, "run_times": {"this_property": ["Our DFT code, r²SCAN single point (12 atoms, 32 k-points): 4 s on 4 vCPUs (AMD EPYC).", "Our DFT code, HSE06 single point with band energies (12 atoms, 32 k-points, bands at 8 k-points): 2.7 min on 16 vCPUs (Intel Xeon).", "Our DFT code, r²SCAN single point with band energies (12 atoms, 64 k-points, bands at 4 k-points): 10 s on 4 vCPUs (Intel Xeon).", "Our DFT code, r²SCAN DFPT Γ-point phonons, permittivity and Born charges with their ground state (12 atoms, 64 k-points, further k-points of its own for the field's response): 33 s on 4 vCPUs (AMD EPYC).", "pydefect, finite-size charge corrections, 56 runs: 2 to 4 s each on 4 vCPUs, summing to 2.2 min.", "Its runs, timed or not, include those on the perfect crystal, and the semilocal search for the defect's structures."]}}